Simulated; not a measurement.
{"material": "amorphous Ga₂O₃", "defect": "N in place of O", "method": "These results are calculated by density functional theory, in the hybrid HSE06 unless a key names another functional. The film is modelled by 6 periodic cells, with no surface, which were chosen from 8 for a low energy and a wide gap. First the learned potential PET-MAD-S 1.6 quenched them from the melt at about 50 K/ps, with springs to keep hot anions from pairing. r²SCAN then aged each by keeping whichever of over 100 local disturbances lowered it, and r²SCAN+rVV10 relaxed it to zero stress. Plain r²SCAN then relaxed its atoms once more. Each site is a random O atom of a cell. The film only relaxes about the defect, and isn't melted or annealed with it, so an impurity that was there during growth may be bonded otherwise. Our plane-wave PAW DFT code relaxed each charge at fixed volume and spin, first in r²SCAN (500 eV) from distorted starts and from the neighbouring charges' structures, and then in HSE06 (450 eV) from the best of those, at the k-point (¼, ¼, ¼), with Γ too for the band edges. Spin–orbit coupling and zero-point motion are left out. Charged cells have Kumagai and Oba's correction, and vertical levels that of Gake et al., both in our own code, with the film's dielectric constants from perturbation theory in r²SCAN, at Γ in one to three of its cells.", "known_error": "In our tests, mostly on vacancies, H and main-group guests in oxides and nitrides, a site's thermodynamic level in HSE06 moved by 0.05 eV in VASP at the same structures (root mean square), by 0.2 in a cell four times as large, and by 0.2 with 60% more starts, which moved a mean of six sites by 0.1. Most hardly moved, and a few by 1 eV or more. Those starts moved HSE06's vertical levels by 0.4 eV, and formation energies in both HSE06 and r²SCAN by 0.2, apart from two sites in Si₃N₄. Where we compared them, HSE06's gaps of such cells lay from about 1.5 eV under measured ones (SiO₂ and AlN) to about 1 over (Nb₂O₅), so whether a level near an edge is in a real film's gap isn't settled.", "check_against_measurements": "In HSE06, eleven vertical levels in amorphous oxides were 0.9 eV from measured absorption, photoemission and detrapping energies (root mean square), which misses our bar of 0.6, though an absorption also has the attraction that these leave out. The error in a change was 1.2 eV, against 2.1 for predicting none. HSE06's thermodynamic levels in two silicate glasses failed against redox potentials in melts: under 80% of pairs were in order, and changes were worse than predicting none. A melt compensates each charge and these cells don't, and the errors follow the defect's charge, by about 1 eV for each unit.", "definitions": "A level is the Fermi level at which two relaxed charges are equal in energy, whatever barrier lies between them. A vertical level keeps the atoms of its first charge, and has no attraction between electron and hole. Each method's edges are its own highest filled and lowest empty levels of the same cell with nothing added. They can be tail states, and they and the film's own traps can lie on the miscoordinated atoms that a fast quench leaves. U is the level at which a charge gains an electron less that at which it loses one. It is given only at sites where every carrier is on or beside the defect, so its mean needn't be the difference of the mean levels. A carrier counts as spread if under about half of it lies in a sphere of 15 atoms' volume. So small a cell can't hold a shallow, hydrogen-like state. A state with no unpaired electron is spin-restricted. Each method has its own state of each charge, which is the lowest that it found, except that one with a spread carrier has to be 0.7 eV lower to count, and one with a carrier trapped elsewhere 0.5 eV. Charges that weren't tried can be lower, as the film itself can trap further carriers. A bond is any contact within 0.45 Å of the covalent radii's sum that no third atom bridges at over 80°. Formation energies have the Fermi level at the method's own valence edge, and exchange atoms with N₂ molecules and O₂ molecules. They leave out what the glass itself gained, where undoing the defect shows a gain. An atom's spin or share is that in its Voronoi cell.", "charges_tried": ["+1", "0", "−1"], "site": "3 of 6", "place_angstrom": [2.43, 10.4, 5.97], "bonds_of_the_O_that_was_there_in_r2scan": "Ga at 1.84, Ga at 1.87, Ga at 1.88 Å", "the_host_cells_atoms_by_number_of_bonds_in_r2scan": {"Ga": {"4": 22, "5": 18, "6": 2}, "O": {"2": 3, "3": 56, "4": 4}}, "structure_before_relaxing_made_from_the_r2scan_host": {"lattice_angstrom": [[10.806, -0.07, -0.035], [-0.07, 10.583, -0.112], [-0.035, -0.112, 10.745]], "positions_angstrom": {"Ga1": [9.25, 9.66, 7.67], "Ga2": [9.23, 6.94, 7.1], "Ga3": [9.33, 4.71, 9.43], "Ga4": [7.07, 9.95, 10.01], "Ga5": [5.19, 6.93, 9.35], "Ga6": [2.98, 9.05, 2.95], "Ga7": [3.52, 6.32, 3.69], "Ga8": [4.7, 2.98, 5.58], "Ga9": [5.3, 7.41, 1.64], "Ga10": [4.58, 8.32, 5.96], "Ga11": [6.98, 2.64, 0.25], "Ga12": [6.96, 1.22, 7.16], "Ga13": [1.47, 4.55, 2.58], "Ga14": [0.19, 9.32, 2.29], "Ga15": [6.44, 6.15, 4.71], "Ga16": [2.56, 6.43, 0.53], "Ga17": [10.35, 1.29, 6.19], "Ga18": [8.07, 5.56, 0.99], "Ga19": [10.37, 1.89, 3.12], "Ga20": [6.03, 4.12, 8.46], "Ga21": [1.74, 10.31, -0.12], "Ga22": [2.32, 7.9, 8.3], "Ga23": [1.24, 3.4, 8.19], "Ga24": [3.61, 5.46, 6.91], "Ga25": [7.68, 8.98, 5.11], "Ga26": [8.5, 3.92, 6.48], "Ga27": [1.06, 5.81, 5.72], "Ga28": [9.66, 6.29, 3.71], "Ga29": [7.96, 0.65, 2.39], "Ga30": [4.7, 3.48, 2.39], "Ga31": [4.65, 10.1, 8.8], "Ga32": [5.39, 0.29, 4.36], "Ga33": [8.11, 8.37, 2.28], "Ga34": [7.47, 3.68, 3.42], "Ga35": [2.36, 1.11, 4.75], "Ga36": [1.15, 9.05, 5.66], "Ga37": [2.24, 0.47, 7.78], "Ga38": [9.81, 0.41, 0.25], "Ga39": [1.0, 3.13, 0.18], "Ga40": [4.85, 0.37, 1.41], "Ga41": [10.54, 7.56, 10.1], "Ga42": [3.93, 2.06, 10.05], "O43": [7.3, 3.02, 7.6], "O44": [4.03, 2.16, 1.29], "O45": [7.8, 7.31, 4.15], "O46": [8.97, 5.25, 7.72], "O47": [5.88, 9.41, 5.22], "O48": [7.6, 4.71, 5.08], "O49": [1.52, 7.55, 6.65], "O50": [6.42, -0.01, 8.35], "O51": [4.71, 4.01, 7.12], "O52": [0.65, 1.14, 10.65], "O53": [0.64, 2.98, 2.08], "O54": [6.47, 5.82, 8.82], "O55": [2.88, 5.59, 5.24], "O56": [3.67, 0.01, 10.57], "O57": [6.49, 3.72, 1.75], "O58": [2.41, 3.07, 9.69], "O59": [0.94, 1.73, 7.51], "O60": [1.57, 7.26, 9.98], "O61": [0.52, 1.32, 4.57], "O62": [8.13, 8.39, 6.76], "O63": [10.63, 9.95, 6.46], "O64": [3.3, 4.61, 2.74], "O65": [6.13, 0.89, 2.8], "O66": [9.85, 7.72, 2.46], "O67": [3.65, 0.28, 3.68], "O68": [5.66, 8.67, 9.78], "O69": [8.1, 9.8, 3.56], "O70": [9.49, 6.14, 10.61], "O71": [8.54, 1.73, 0.84], "O72": [4.73, 9.13, 1.98], "O73": [5.32, 6.62, 6.1], "O74": [4.41, 6.54, 0.26], "O75": [7.93, 4.1, 10.45], "O76": [6.15, 0.88, 0.12], "O77": [3.61, 6.48, 8.43], "O78": [10.01, 7.96, 8.4], "O79": [10.68, 3.52, 9.43], "O80": [7.88, 9.71, 0.99], "O81": [1.64, 4.89, 7.27], "O82": [8.57, 0.55, 6.6], "O83": [5.33, 6.34, 3.2], "O84": [2.98, 2.71, 5.21], "O85": [10.66, 9.24, 0.26], "O86": [1.43, 5.0, 0.78], "O87": [1.9, 9.82, 1.63], "O88": [10.09, 0.29, 2.22], "O89": [3.86, 1.15, 8.33], "O90": [1.13, 9.03, 3.87], "O91": [0.55, 5.44, 3.86], "O92": [7.11, 7.12, 1.27], "O93": [5.56, 3.56, 4.05], "O94": [5.72, 1.45, 5.79], "O95": [3.53, 8.1, 4.49], "O96": [8.68, 5.05, 2.66], "O97": [2.68, 7.2, 2.23], "O98": [8.57, 2.17, 3.53], "O99": [9.99, 3.09, 6.06], "O100": [3.92, 8.87, 7.59], "O101": [8.78, 10.36, 9.31], "O102": [1.69, 9.66, 8.81], "O103": [5.48, 3.07, 9.85], "O104": [10.1, 6.5, 5.55], "N105": [2.43, 10.4, 5.97]}}, "gap_in_hse06_ev": 3.79, "gap_in_r2scan_ev": 2.62, "levels": [{"charges": "+1/0", "above_valence_edge_in_hse06_ev": 2.51, "below_conduction_edge_in_hse06_ev": 1.28, "above_valence_edge_in_r2scan_ev": 1.46}, {"charges": "0/−1", "above_valence_edge_in_hse06_ev": 2.0, "below_conduction_edge_in_hse06_ev": 1.79, "above_valence_edge_in_r2scan_ev": 1.24}, {"charges": "+1/−1", "above_valence_edge_in_hse06_ev": 2.25, "below_conduction_edge_in_hse06_ev": 1.54, "above_valence_edge_in_r2scan_ev": 1.35}], "vertical_levels": [{"from_charge": "0", "to_charge": "−1", "above_valence_edge_in_hse06_ev": 3.82, "below_conduction_edge_in_hse06_ev": -0.03, "notes_on_hse06": ["Here it lies within the conduction band."]}], "u_by_charge_in_hse06_ev": {"0": -0.5}, "states_in_hse06": [{"charge": "+1", "unpaired_electrons": 0, "carriers": "on or beside the defect", "lowest_of_the_charges_tried_at_fermi_levels": "below 2.25 eV", "formation_energy_in_hse06_ev": 2.33, "formation_energy_in_r2scan_ev": 3.29, "correction_included_in_hse06_ev": 0.17, "bonds_of_the_added_N": "O at 1.46, Ga at 1.88, Ga at 1.90, Ga at 1.97 Å", "new_bonds_between_anions": ["O63–N105 at 1.46 Å"], "unpaired_electrons_tried_in_either_method": [0, 2], "starts": {"HSE06": 1, "r²SCAN": 16}, "largest_force_ev_per_angstrom": 0.029, "relaxed_positions_of_atoms_that_moved_over_0.15_angstrom": {"Ga1": [9.48, 9.86, 7.64], "Ga2": [9.9, 7.14, 7.02], "Ga12": [7.14, 1.37, 7.15], "Ga17": [10.46, 1.64, 6.18], "Ga23": [1.31, 3.44, 8.35], "Ga25": [7.76, 8.85, 5.01], "Ga26": [8.62, 4.27, 6.51], "Ga27": [0.78, 5.01, 5.59], "Ga31": [4.67, 10.15, 8.66], "Ga35": [2.25, 1.03, 4.88], "Ga36": [1.69, 8.54, 5.46], "O43": [7.44, 3.2, 7.56], "O46": [9.16, 5.52, 7.77], "O49": [1.15, 7.54, 6.88], "O50": [6.47, 0.11, 8.27], "O55": [2.65, 5.59, 5.24], "O59": [0.92, 1.84, 7.62], "O61": [0.52, 1.65, 4.54], "O62": [8.71, 8.57, 6.5], "O63": [10.91, 10.28, 6.24], "O67": [3.63, 0.1, 4.04], "O68": [5.66, 8.73, 9.58], "O69": [7.98, 9.72, 3.45], "O77": [3.59, 6.63, 8.31], "O78": [10.02, 8.18, 8.52], "O82": [8.85, 0.83, 6.73], "O84": [3.01, 2.57, 5.36], "O90": [1.15, 8.84, 3.78], "O91": [0.44, 5.17, 3.73], "O95": [3.38, 8.08, 4.71], "O99": [10.21, 3.51, 6.03], "O100": [3.79, 9.04, 7.42], "O104": [10.13, 6.21, 5.46], "N105": [1.56, 10.32, 6.11]}}, {"charge": "0", "unpaired_electrons": 1, "carriers": "on or beside the defect", "formation_energy_in_hse06_ev": 4.84, "formation_energy_in_r2scan_ev": 4.75, "bonds_of_the_added_N": "Ga at 1.86, Ga at 1.89, Ga at 1.89 Å", "atoms_with_most_spin": [{"atom": "N105", "spin": 0.85}], "unpaired_electrons_tried_in_either_method": [1], "starts": {"HSE06": 1, "r²SCAN": 18}, "largest_force_ev_per_angstrom": 0.026, "relaxed_positions_of_atoms_that_moved_over_0.15_angstrom": {"O84": [3.03, 2.77, 5.06]}}, {"charge": "−1", "unpaired_electrons": 0, "lowest_of_the_charges_tried_at_fermi_levels": "above 2.25 eV", "formation_energy_in_hse06_ev": 6.84, "formation_energy_in_r2scan_ev": 5.99, "correction_included_in_hse06_ev": 0.15, "bonds_of_the_added_N": "Ga at 1.88, Ga at 1.88, Ga at 1.92, Ga at 1.93 Å", "unpaired_electrons_tried_in_either_method": [0], "starts": {"HSE06": 1, "r²SCAN": 9}, "largest_force_ev_per_angstrom": 0.027, "relaxed_positions_of_atoms_that_moved_over_0.15_angstrom": {"Ga10": [4.04, 9.02, 5.92], "Ga15": [6.35, 5.81, 4.48], "Ga18": [8.16, 5.63, 0.88], "Ga19": [10.5, 1.75, 3.12], "Ga24": [4.15, 5.8, 6.7], "Ga25": [7.32, 8.66, 5.06], "Ga30": [4.75, 3.59, 2.49], "Ga34": [7.85, 3.65, 3.26], "O44": [4.11, 2.27, 1.36], "O45": [7.7, 7.13, 4.03], "O47": [5.73, 9.54, 5.32], "O48": [7.82, 4.6, 4.88], "O57": [6.57, 3.65, 1.87], "O69": [7.9, 9.67, 3.62], "O73": [5.6, 6.59, 5.93], "O81": [1.17, 5.0, 7.39], "O82": [8.61, 0.66, 6.74], "O83": [5.25, 6.33, 3.02], "O84": [3.05, 2.7, 5.03], "O93": [5.47, 3.96, 4.19], "O94": [5.78, 1.59, 5.74], "O96": [8.89, 5.04, 2.49], "O98": [8.71, 2.07, 3.51], "O100": [4.02, 8.8, 7.75], "N105": [2.61, 10.3, 5.97]}}]}